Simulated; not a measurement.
{"material": "amorphous SiO₂/largely crystalline HfO₂ with an oxide layer of 75% Lu and 25% Ge", "family": "dipole layers between amorphous silica and largely crystalline hafnia", "design": {"dopant": "Ge", "codopant": "Lu", "share": 75}, "added_cations_1e14_per_cm2": {"Ge": 1.81, "Lu": 5.44}, "method": "Learned potentials made this structure. NEP89 quenched the two films, and PET-MAD relaxed them, and then, with every mass set to 25 u, melted the middle of the stack at 5000 K, held it at 3200 K for 4.5 ps, cooled it to 1400 K in 9 ps and then to 100 K, and relaxed it. r²SCAN at 500 eV (PAW, Γ point, dipole correction) then relaxed it for up to 12 steps, towards 0.12 eV/Å. Atoms tagged 0 stayed where the potentials put them, and those tagged 2 moved as one body. The undoped stacks' and crystalline oxides' values were calculated beforehand in the DFT code, with the same PAW files. A threshold shift is the vacuum step of a blank, which is the same stack with a layer of HfO₂, less this stack's.", "check_against_measurements": "This method missed its check: for six elements, differences between mean shifts were 0.32 V off, where 0.25 was allowed and predicting no change gives 0.44. That supports a large change's direction, and not its size. The other quantities are unchecked. No measured shift was compared for Ge. No measured shift was compared for Lu.", "limits": "There is no silicon channel, gate metal or fixed charge, and the layer was put at the interface by hand. The potentials have no explicit long-range electrostatics. PET-MAD's energies favour large dipoles more than r²SCAN's do, so it probably exaggerates differences between layers. The slab's free faces can set its gap. The melt's height is fixed by an assumed volume for each oxide, which the added thickness mostly repeats.", "note": "This is one small glass. Its step scatters from glass to glass by 0.6 to 1.2 V, depending on the layer, so only the mean of many is a prediction. A state's shares are as the DFT code divides it among the atoms, and another division would give other shares.", "zero_of_the_shifts": "The blank only adds HfO₂ to HfO₂, which should shift nothing, yet its vacuum step lies 0.26 ± 0.05 V from that of the stack with no layer, for an unknown cause. So the zero of these shifts is unsure by about that much, and those from the blank were mostly more negative than the measured ones. This layer's mean shift is negative from the blank and positive from the stack with no layer, so the calculation doesn't show which way it moves a threshold.", "threshold_shift_of_all_cells_V": {"mean": -0.256, "standard_error": 0.082, "cells": 127, "mean_from_the_stack_with_no_layer": 0.015}, "r2SCAN": {"vacuum_step_hafnia_less_silica_eV": -1.389, "slab_gap_eV": 4.071, "highest_filled_state_shares": {"O": 0.89, "Si": 0.01, "Hf": 0.03, "Lu": 0.07, "Ge": 0.0}, "lowest_empty_state_shares": {"O": 0.6, "Si": 0.04, "Hf": 0.03, "Lu": 0.09, "Ge": 0.25}, "threshold_shift_V": -0.219, "largest_force_left_eV_per_angstrom": 0.091, "dopants": {"Ge": {"effective_coordination_number": 3.9, "oxygen_bond_angstrom": 1.758, "share_of_its_oxygens_on_Si": 0.43, "share_of_its_oxygens_on_Hf": 0.43}, "Lu": {"effective_coordination_number": 4.89, "oxygen_bond_angstrom": 2.188, "share_of_its_oxygens_on_Si": 0.55, "share_of_its_oxygens_on_Hf": 0.48}}, "Si_O_Si_bridges": 38, "oxygens_on_one_Si": 20, "O_O_bonds": 0}, "structure_from_the_learned_potentials": {"cell_angstrom": [10.5, 10.5, 29.0], "elements": "O O O Si O Si O Si O O O Si Si O Si O Si O O Si O O O Si Si O O O Si Si O Si O Si O Si O Si O Si O O Si O Si O O O O Si O O O O O O O O O O Si O Si O Si O O O O O Si O Hf Hf O Hf O O O O O O Hf O Hf Hf O Hf O Hf O O O O O Hf Hf Hf O O Hf O Hf O O O O Hf Hf O O O Hf O O O Hf O O Hf O O O Hf O O O O O O Hf O Hf O O O Hf O O Hf O O Hf O Lu O O O Lu O O Lu O O O Lu Ge O O O Lu O Ge Lu O", "tags": "111010011010001111101001000000111001010101100100101101010011110010001110222112122122121111221112111212121121212122121122212221212111212212121221111111111111111111111", "positions_angstrom": [[2.567, 5.683, 9.846], [6.303, 2.61, 14.164], [7.727, 2.036, 12.078], [3.048, 6.274, 8.459], [5.97, 5.898, 9.989], [3.704, 4.766, 5.994], [3.866, 1.414, 7.504], [6.448, 2.87, 12.552], [8.827, 1.771, 9.673], [5.513, 8.206, 5.379], [2.158, 3.618, 16.541], [8.765, 9.824, 6.312], [5.03, 0.634, 8.321], [2.208, 0.648, 5.555], [2.501, 5.689, 11.436], [1.237, 10.192, 14.253], [5.755, 7.241, 9.059], [3.502, 9.475, 12.515], [10.29, 2.721, 11.441], [8.962, 6.721, 6.503], [9.754, 5.936, 17.548], [8.94, 5.704, 7.783], [10.147, 10.12, 5.467], [2.779, 4.153, 15.166], [7.987, 1.631, 8.298], [7.657, 6.452, 5.532], [0.04, 3.918, 8.94], [5.44, 9.821, 7.43], [5.764, 9.775, 5.822], [8.961, 4.293, 8.579], [1.906, 9.552, 10.212], [3.508, 8.005, 13.164], [0.791, 1.214, 9.4], [3.611, 1.467, 5.904], [2.461, 5.691, 5.391], [7.267, 5.493, 10.928], [8.666, 0.412, 7.502], [9.479, 2.168, 15.545], [1.766, 6.825, 7.638], [0.751, 10.052, 9.159], [6.324, 6.992, 7.576], [8.132, 4.486, 9.976], [3.469, 2.9, 12.52], [6.371, 1.542, 8.371], [6.106, 6.777, 5.971], [0.07, 1.266, 16.285], [8.414, 3.063, 7.649], [5.112, 5.533, 5.568], [4.506, 0.386, 9.777], [1.471, 6.856, 6.029], [6.672, 4.534, 12.272], [9.934, 9.283, 9.7], [4.819, 0.511, 5.227], [3.411, 7.028, 11.844], [8.879, 8.308, 6.908], [4.991, 2.498, 12.0], [3.632, 4.993, 7.614], [3.628, 3.132, 5.581], [0.981, 5.812, 11.901], [6.547, 10.022, 14.377], [9.322, 1.806, 12.41], [6.08, 8.489, 9.98], [1.202, 9.896, 5.974], [1.726, 8.403, 5.494], [0.84, 8.687, 14.386], [1.096, 9.805, 7.578], [4.09, 7.516, 8.657], [7.354, 10.024, 5.495], [9.637, 2.297, 13.93], [3.328, 4.456, 12.042], [10.336, 2.449, 9.828], [10.402, 6.494, 5.761], [4.184, 9.453, 23.339], [9.44, 9.448, 23.351], [5.33, 0.7, 23.773], [2.946, 9.572, 19.619], [9.456, 4.054, 19.236], [0.404, 2.448, 21.954], [1.878, 9.545, 17.925], [5.656, 5.952, 21.954], [5.326, 4.203, 23.768], [4.82, 9.201, 19.182], [4.18, 5.95, 23.338], [8.186, 2.448, 21.768], [8.509, 9.415, 19.573], [1.521, 0.7, 22.236], [1.76, 5.859, 18.032], [8.381, 5.571, 16.102], [5.363, 0.984, 16.459], [8.536, 5.932, 19.594], [0.407, 9.45, 21.956], [8.182, 5.952, 21.767], [1.657, 0.601, 20.133], [6.974, 0.651, 20.157], [1.68, 4.268, 20.173], [1.516, 7.699, 22.232], [0.268, 6.15, 13.721], [2.704, 2.488, 19.67], [7.104, 7.714, 20.09], [2.89, 0.705, 23.711], [0.584, 4.218, 17.689], [0.083, 7.695, 23.766], [2.971, 5.782, 19.595], [5.326, 7.701, 23.769], [7.154, 9.524, 18.084], [8.078, 1.409, 15.86], [8.144, 0.701, 23.729], [5.95, 7.803, 18.318], [4.181, 2.45, 23.341], [3.981, 1.032, 19.111], [2.929, 5.947, 21.749], [9.047, 5.456, 14.242], [1.518, 4.198, 22.234], [2.935, 9.461, 21.751], [2.22, 7.723, 14.09], [5.661, 9.453, 21.959], [8.191, 2.5, 19.685], [4.68, 6.324, 18.713], [2.887, 4.202, 23.707], [9.438, 2.446, 23.351], [0.401, 5.947, 21.951], [9.416, 0.895, 19.411], [8.141, 7.701, 23.724], [6.772, 4.201, 22.25], [0.083, 4.197, 23.768], [1.097, 2.428, 18.486], [2.934, 2.448, 21.75], [6.748, 2.419, 18.3], [2.887, 7.702, 23.701], [7.016, 4.331, 20.096], [0.448, 0.514, 18.054], [0.225, 7.733, 15.545], [9.436, 5.946, 23.35], [7.282, 6.164, 17.984], [8.14, 4.2, 23.724], [8.19, 9.458, 21.768], [5.796, 0.574, 18.398], [0.088, 0.697, 23.771], [2.103, 7.708, 19.987], [6.776, 0.702, 22.253], [4.045, 5.146, 15.337], [5.66, 2.45, 21.96], [6.771, 7.701, 22.251], [7.12, 7.073, 15.126], [4.001, 9.082, 10.427], [8.067, 6.77, 11.459], [6.713, 4.529, 16.072], [2.442, 1.89, 11.901], [5.799, 5.405, 14.373], [9.55, 3.667, 16.281], [10.423, 8.198, 13.044], [1.543, 0.131, 12.192], [1.515, 4.927, 14.498], [3.32, 2.965, 14.144], [9.709, 0.253, 12.162], [5.822, 4.404, 18.163], [6.033, 8.474, 15.052], [9.654, 7.592, 19.698], [5.195, 8.418, 16.534], [4.0, 3.915, 19.15], [9.017, 8.71, 11.424], [4.957, 7.62, 13.842], [6.502, 1.148, 15.198], [0.548, 7.704, 17.896], [9.76, 9.399, 17.956]]}, "structure_after_r2SCAN": {"cell_angstrom": [10.5, 10.5, 29.0], "elements": "O O O Si O Si O Si O O O Si Si O Si O Si O O Si O O O Si Si O O O Si Si O Si O Si O Si O Si O Si O O Si O Si O O O O Si O O O O O O O O O O Si O Si O Si O O O O O Si O Hf Hf O Hf O O O O O O Hf O Hf Hf O Hf O Hf O O O O O Hf Hf Hf O O Hf O Hf O O O O Hf Hf O O O Hf O O O Hf O O Hf O O O Hf O O O O O O Hf O Hf O O O Hf O O Hf O O Hf O Lu O O O Lu O O Lu O O O Lu Ge O O O Lu O Ge Lu O", "tags": "111010011010001111101001000000111001010101100100101101010011110010001110222112122122121111221112111212121121212122121122212221212111212212121221111111111111111111111", "positions_angstrom": [[2.636, 5.692, 9.865], [6.407, 2.803, 14.176], [7.782, 2.124, 12.088], [3.048, 6.274, 8.459], [6.002, 5.94, 9.997], [3.704, 4.766, 5.994], [3.866, 1.414, 7.504], [6.52, 2.981, 12.555], [8.844, 1.774, 9.667], [5.513, 8.206, 5.379], [2.307, 3.826, 16.568], [8.765, 9.824, 6.312], [5.03, 0.634, 8.321], [2.208, 0.648, 5.555], [2.602, 5.771, 11.451], [1.289, 10.332, 14.209], [5.76, 7.259, 9.051], [3.538, 9.591, 12.493], [10.336, 2.761, 11.413], [8.962, 6.721, 6.503], [9.893, 6.198, 17.533], [8.94, 5.704, 7.783], [10.147, 10.12, 5.467], [2.923, 4.32, 15.18], [7.987, 1.631, 8.298], [7.657, 6.452, 5.532], [0.04, 3.918, 8.94], [5.44, 9.821, 7.43], [5.764, 9.775, 5.822], [8.961, 4.293, 8.579], [1.936, 9.583, 10.195], [3.581, 8.134, 13.167], [0.825, 1.232, 9.406], [3.611, 1.467, 5.904], [2.461, 5.691, 5.391], [7.317, 5.554, 10.908], [8.666, 0.412, 7.502], [9.6, 2.406, 15.528], [1.766, 6.825, 7.638], [0.78, 10.077, 9.152], [6.324, 6.992, 7.576], [8.15, 4.508, 9.98], [3.564, 3.017, 12.562], [6.371, 1.542, 8.371], [6.106, 6.777, 5.971], [0.219, 1.523, 16.244], [8.414, 3.063, 7.649], [5.112, 5.533, 5.568], [4.505, 0.42, 9.782], [1.471, 6.856, 6.029], [6.744, 4.63, 12.257], [9.95, 9.341, 9.688], [4.819, 0.511, 5.227], [3.478, 7.131, 11.857], [8.879, 8.308, 6.908], [5.066, 2.58, 12.028], [3.632, 4.993, 7.614], [3.628, 3.132, 5.581], [1.072, 5.885, 11.882], [6.674, 10.233, 14.34], [9.371, 1.896, 12.421], [6.088, 8.524, 9.943], [1.202, 9.896, 5.974], [1.726, 8.403, 5.494], [0.908, 8.827, 14.355], [1.096, 9.805, 7.578], [4.09, 7.516, 8.657], [7.354, 10.024, 5.495], [9.714, 2.475, 13.903], [3.458, 4.58, 12.094], [10.352, 2.459, 9.812], [10.402, 6.494, 5.761], [4.356, 9.764, 23.286], [9.613, 9.759, 23.299], [5.503, 1.011, 23.72], [3.094, 9.876, 19.564], [9.605, 4.342, 19.222], [0.576, 2.759, 21.902], [2.03, 9.832, 17.875], [5.828, 6.263, 21.902], [5.499, 4.514, 23.716], [4.966, 9.503, 19.124], [4.352, 6.26, 23.286], [8.359, 2.759, 21.716], [8.652, 9.719, 19.52], [1.694, 1.011, 22.184], [1.923, 6.147, 17.963], [8.536, 5.84, 16.062], [5.486, 1.175, 16.445], [8.682, 6.229, 19.542], [0.579, 9.761, 21.903], [8.354, 6.263, 21.715], [1.801, 0.893, 20.086], [7.13, 0.954, 20.115], [1.824, 4.576, 20.116], [1.688, 8.01, 22.18], [0.393, 6.266, 13.684], [2.845, 2.789, 19.614], [7.261, 8.015, 20.045], [3.062, 1.016, 23.659], [0.733, 4.494, 17.67], [0.256, 8.005, 23.714], [3.114, 6.089, 19.536], [5.498, 8.011, 23.717], [7.295, 9.82, 18.039], [8.2, 1.648, 15.866], [8.317, 1.011, 23.677], [6.099, 8.091, 18.29], [4.353, 2.76, 23.288], [4.114, 1.323, 19.081], [3.102, 6.257, 21.697], [9.17, 5.604, 14.199], [1.69, 4.509, 22.181], [3.107, 9.772, 21.699], [2.291, 7.854, 14.092], [5.834, 9.764, 21.907], [8.344, 2.798, 19.638], [4.848, 6.617, 18.729], [3.059, 4.512, 23.655], [9.61, 2.757, 23.298], [0.574, 6.258, 21.898], [9.557, 1.192, 19.361], [8.313, 8.012, 23.672], [6.944, 4.512, 22.198], [0.256, 4.508, 23.716], [1.206, 2.708, 18.481], [3.106, 2.759, 21.698], [6.887, 2.714, 18.264], [3.06, 8.013, 23.649], [7.167, 4.637, 20.043], [0.598, 0.796, 18.019], [0.287, 7.91, 15.536], [9.608, 6.257, 23.297], [7.429, 6.468, 17.92], [8.312, 4.51, 23.672], [8.362, 9.769, 21.716], [5.936, 0.867, 18.386], [0.26, 1.008, 23.719], [2.241, 8.008, 19.936], [6.948, 1.012, 22.201], [4.206, 5.295, 15.329], [5.833, 2.761, 21.908], [6.943, 8.012, 22.198], [7.294, 7.302, 14.993], [4.027, 9.1, 10.421], [8.13, 6.824, 11.432], [6.883, 4.788, 16.046], [2.505, 2.038, 11.944], [5.945, 5.566, 14.334], [9.693, 3.904, 16.262], [10.523, 8.302, 13.011], [1.598, 0.258, 12.143], [1.665, 5.098, 14.5], [3.436, 3.101, 14.186], [9.743, 0.336, 12.193], [5.962, 4.696, 18.118], [6.167, 8.665, 14.988], [9.8, 7.884, 19.655], [5.355, 8.582, 16.478], [4.122, 4.215, 19.077], [9.068, 8.79, 11.431], [5.048, 7.798, 13.816], [6.634, 1.342, 15.197], [0.691, 7.982, 17.864], [9.902, 9.691, 17.915]]}, "run_times": ["melt and quench of 2 cells with the learned potential PET-MAD, 64 runs (165 atoms): 2,014 to 6,081 s each on 4 vCPUs (AMD EPYC, Intel Xeon).", "r²SCAN relaxation, 128 runs (165 atoms): 111 to 1,196 s each on 16 vCPUs (AMD EPYC, Intel Xeon).", "HSE06 single point, 4 runs (165 atoms): 721 to 975 s each on 16 vCPUs (AMD EPYC, Intel Xeon)."]}